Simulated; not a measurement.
{"step": "SiClF2* → SiF2* + Cl*", "face": "tetragonal WSi₂(112)", "about": "Part of a network of reactions for the thermal atomic layer deposition of WSi2 on itself. The slab was cut from the crystal at rev-vdW-DF2's lattice (a = 3.226, c = 7.858 Å), and is 8.4 Å thick, with its lowest 57% of atoms held and Si outermost. In rev-vdW-DF2 it had the lowest surface energy of 19 endings of 9 low-index faces that aren't polar, each in its smallest cell, at chemical potentials midway between those of the film's equilibria with its two neighbouring solids. In rev-vdW-DF2's tests of this slab with Cl, CO and an adatom, a finer k-mesh than the energies' moved an energy of adsorption by up to 0.005 eV (0.3%), a wider cell (where the site was the same) by 0.04 eV (2.4%), and more held layers by 0.09 eV (5.5%), where the percentages are of those energies' mean size. Its outer atoms shift off their symmetric places, in patterns that lie within 0.02 eV a cell of one another. The film is taken to be this form of the crystal, though it may grow in another, or be amorphous.", "method": "Plane-wave PAW DFT in our DFT code. rev-vdW-DF2 made the structures and vibrations, from starts that learned potentials proposed, and r²SCAN+rVV10, optB88-vdW and RPBE are single points on those structures. optB88-vdW is close kin to rev-vdW-DF2, so their agreement shows little, and RPBE has no dispersion, so it binds large fragments too weakly. A star marks what is adsorbed. Each fragment is alone in its cell on a clean face, where a film that grows is crowded and rough. Energies are electronic, with no zero-point energy unless they say so. The slab is W24Si60, with its lowest 48 atoms held, in a cell of 1.24 nm² by 25 Å, with a dipole correction. Its k-mesh is 2×2 shifted for structures and 3×3 for energies, which are extrapolated from a Gaussian smearing of 0.2 eV. Each energy had a search for lower electronic states. rev-vdW-DF2's also tested for a magnet, and the other methods have spin only where it found one. Wavenumbers are with the slab held still, so by the reduced mass the stretch of a bond to one of its atoms is too low, by up to about half where that atom is much the lighter. Reactants and products are each at their lowest found, and apart, from runs that aren't among those timed here. Atoms count as bonded within 1.22 times the sum of their covalent radii plus 0.1 Å, and hollows of different stacking aren't told apart.", "search": "The learned potential PET-MAD began 18 scans and 40 guesses with the bonds half made, and refined the lowest, which it also tried at 24 other places. Another learned potential climbed from 32 copies of the lowest tops. DFT tried 1 of the lowest paths, and a lower one may exist. Moves between sites and conformers are taken to be faster than the step. One calculator jumped between all these structures, which is the likely cause of any warning on its trajectory's energy.", "known_errors": ["Against 15 barriers of small molecules on Ru, Rh, Ir and NiAl, derived from measurements (three are those of functionals that match molecular beams, one of them RPBE), the mean absolute error was 0.41 eV (46% of the mean size) in rev-vdW-DF2, 0.50 (55%) in r²SCAN+rVV10, 0.35 (39%) in optB88-vdW and 0.16 (18%) in RPBE. On average rev-vdW-DF2 put the 7 from the gas 0.56 eV (77%) too low, the 5 splittings on the surface 0.29 eV (31%) too low and the 3 recombinations 0.28 eV (22%) too high. In rev-vdW-DF2, 29 differences between them of over 0.2 eV (0.87 on average) were 58% off, and 86% had the right sign. So rev-vdW-DF2 missed our pass mark (0.2 eV and 25%, with differences under 50% off and 85% right in sign). RPBE met it. Trends between faces are barely tested. No measured case had a halogen, a precursor or a large ligand, or was on Mo or a silicide.", "A random 162 steps were searched again on PET-MAD alone, about three times as hard and from another seed. In rev-vdW-DF2 its top was over 0.1 eV lower (about 14% of a typical barrier) in 24, and that much higher in 11. Only 10 of the lower ones were converged saddles that lead to the products, and those were at most 0.5 eV lower.", "As a test of the program alone, VASP made r²SCAN+rVV10 single points on the same structures for 1099 steps of smaller fragments without spin. Its barriers differed from our DFT code's by a mean 0.004 eV (0.6% of their mean size), and by at most 0.03."], "outcome": "The top is a saddle that was converged on DFT's forces, with a negative curvature along its mode. DFT relaxations from its two sides gave the structures before and after it. Those could stop at 0.05 eV/Å, so either may be a shelf and no true minimum.", "top_above_the_reactants_eV": {"rev-vdW-DF2": 0.19, "r²SCAN+rVV10": 0.15, "optB88-vdW": 0.27, "RPBE": 0.51, "range": "0.36 eV, 129% of their mean size (0.12 eV without RPBE)"}, "reaction_energy_eV": {"rev-vdW-DF2": -0.23, "r²SCAN+rVV10": -0.31, "optB88-vdW": -0.17, "RPBE": -0.06, "range": "0.25 eV, 130% of their mean size (0.14 eV without RPBE)", "signs": "agree"}, "rates": {"about": "By transition-state theory, at kT/h over the highest in free energy of the top and the two sides, with no tunnelling, diffusion or count of equivalent paths. Where two fragments meet, a constant is per site, and is to be multiplied by both coverages. The adsorbate's atoms vibrate harmonically on a rigid slab, with imaginary modes and those under 50 cm⁻¹ raised to that, which understates the entropy of what is loosely bound.", "°C": [200, 300, 400], "forward": {"rev-vdW-DF2_zero_point_change_to_the_top_eV": -0.02, "rev-vdW-DF2_prefactor_over_the_top_at_300_°C_per_s": "1.1e+12", "log10_rate_constant_per_s": {"rev-vdW-DF2": [10.2, 10.6, 10.8], "r²SCAN+rVV10": [10.6, 10.9, 11.1], "optB88-vdW": [9.3, 9.8, 10.2], "RPBE": [6.8, 7.7, 8.4], "range": [3.8, 3.2, 2.7], "range_without_RPBE": [1.3, 1.1, 0.9]}}, "backward": {"rev-vdW-DF2_zero_point_change_to_the_top_eV": -0.01, "rev-vdW-DF2_prefactor_over_the_top_at_300_°C_per_s": "1.8e+12", "log10_rate_constant_per_s": {"rev-vdW-DF2": [7.9, 8.6, 9.2], "r²SCAN+rVV10": [7.4, 8.2, 8.9], "optB88-vdW": [7.5, 8.4, 9.0], "RPBE": [6.2, 7.3, 8.0], "range": [1.7, 1.3, 1.2], "range_without_RPBE": [0.5, 0.4, 0.3]}}}, "in_rev-vdW-DF2": {"apart": {"SiClF2*": "Si to 1 Si", "Cl*": "Cl to 1 Si", "SiF2*": "Si to 1 Si and 1 W"}, "along_the_path": {"before": {"eV_against_the_top_on_the_structures_mesh": -0.04, "parting_Si2–Cl4_Å": 2.34, "bonded": "Si to 1 Si and 1 W; Cl to 1 Si"}, "top": {"eV_against_the_top_on_the_structures_mesh": 0.0, "parting_Si2–Cl4_Å": 2.74, "bonded": "Si to 2 Si and 1 W; Cl to 1 Si"}, "after": {"eV_against_the_top_on_the_structures_mesh": -0.03, "parting_Si2–Cl4_Å": 3.17, "bonded": "Si to 1 Si and 1 W; Cl to 1 Si"}}, "at_the_top": {"bonds_to_the_slab_Å": {"Si2–W(s)": [2.43], "Si2–Si(s)": [2.63, 2.83], "Cl4–Si(s)": [2.17]}, "own_bonds_Å": {"F1–Si2": 1.61, "Si2–F3": 1.61}, "bader_charge_e": -0.71, "bader_charges_e": {"F1": -0.86, "Si2": 1.71, "F3": -0.85, "Cl4": -0.7}, "work_function_eV": {"clean": 4.63, "with_it": 4.91}, "d_band_centre_of_the_bonded_atoms_when_clean_eV": -0.31, "largest_move_of_a_slab_atom_Å": 0.78, "wavenumbers_cm-1": "26 67 76 89 164 181 206 230 296 375 815 842", "structure_Å": "F1 0.00 0.00 1.94; Si2 -0.41 1.37 1.20; F3 -0.13 2.45 2.36; Cl4 -2.88 0.71 2.20; W(s) -0.96 1.87 -1.11; Si(s) 1.56 1.04 -0.51; Si(s) -2.87 0.60 0.03"}}, "doubts": ["Some of these results are doubtful; see the notes after them."], "notes_on_the_results": {"doubts": ["On a rigid slab the saddle has no imaginary mode, so its lowest one is left out of the rates.", "The top moves distant atoms of the slab by up to 0.43 Å, so its energy may include a change of the face itself."]}, "run_times": ["a search for a fragment's poses with the learned potential PET-MAD (88 atoms): 526 s on 16 vCPUs (AMD EPYC).", "a search for a step's saddles with the learned potential PET-MAD (88 atoms): 998 s on 16 vCPUs (AMD EPYC).", "rev-vdW-DF2 search for a saddle and its ends in our DFT code, with the learned potential PET-MAD choosing the steps, 2 runs (88 atoms): 228 to 261 s each on 16 vCPUs (AMD EPYC).", "rev-vdW-DF2 relaxation of a slab in our DFT code (84 atoms): 26 s on 16 vCPUs (AMD EPYC).", "rev-vdW-DF2 single point on a slab in our DFT code, with a search for lower electronic states, 3 runs (84 to 88 atoms): 16 to 236 s each on 16 vCPUs (AMD EPYC).", "r²SCAN+rVV10 single point on a slab in our DFT code, with a search for lower electronic states, 2 runs (84 to 88 atoms): 82 to 174 s each on 16 vCPUs (AMD EPYC).", "optB88-vdW single point on a slab in our DFT code, with a search for lower electronic states, 2 runs (84 to 88 atoms): 29 to 47 s each on 16 vCPUs (AMD EPYC).", "RPBE single point on a slab in our DFT code, with a search for lower electronic states, 2 runs (84 to 88 atoms): 19 to 71 s each on 16 vCPUs (AMD EPYC, Intel Xeon).", "searches for saddles and their ends with a learned potential, and not DFT (88 atoms): 22 s on one shared H100.", "rev-vdW-DF2 force constants of an adsorbate by finite differences in our DFT code (88 atoms): 329 s on 16 vCPUs (AMD EPYC)."]}